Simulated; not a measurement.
{"formula": "K4SrU3O12", "space_group": "Im-3m", "property": "surface energy and band edges", "of": {"face": "(2 1 1)", "terminations": ["half a plane of O, with 2 O at 0.10 Å and O at 0.69 Å beneath it as cut", "half a plane of O, with K2SrUO2 at 0.89 Å beneath it as cut"]}, "method": {"name": "r²SCAN on a slab", "program": "dft"}, "notes": ["The cut leaves half of one plane on each side, and a face that ends in a whole plane can have very different values.", "The cut breaks 21.6 K–O (3.08 to 3.09 Å), 5.4 U–O (1.93 to 2.18 Å) and 3.2 Sr–O (2.42 Å) bonds per nm², for the two new faces together.", "The slab's two sides differ, so its energy and stress are their means, and any pair of numbers is in the order of the terminations.", "The slab is bare and stoichiometric. A learned potential (PET-OMat) chose its cut.", "The values leave out spin–orbit coupling.", "The remaining notes are on the crystal's structure and ground state.", "Where empty 5f levels set the gap, that in r²SCAN can be far narrower than a hybrid functional's, and we haven't tested it against measurement.", "With spin–orbit coupling a gap in r²SCAN is usually too narrow, so it needn't be nearer the real one than the gap without."], "caution": "Some of these results are doubtful; see the notes after them.", "values": {"mean_surface_energy_J_per_m2": null, "ionisation_energy_eV": null, "electron_affinity_eV": null}, "structure": {"cell": {"a": 8.702}, "sites": [["K", "8c", 0.25, 0.25, 0.25], ["Sr", "2a", 0, 0, 0], ["U", "6b", 0, 0.5, 0.5], ["O", "12d", 0.25, 0, 0.5], ["O", "12e", 0.2785, 0, 0]], "relaxed_in": "r²SCAN", "starting_structure": "a measured one from the Crystallography Open Database", "slab": {"atoms": 100, "thickness_A": 17.8, "surface_cell": {"a": 7.54, "b": 12.31, "gamma": 90.0}}}, "ground_state": {"method": "r²SCAN", "program": "dft", "energy_above_hull_meV_per_atom": 0, "magnetic_order": "none"}, "notes_on_the_results": {"notes": ["As cut, the slab has an electric field inside, from a polar cut or from charge that passes between its sides, and it wasn't relaxed. Another termination of this face needn't have one. Such a field tilts a slab's levels, and makes its energy depend on its thickness. So its figures are unreliable, and none is given as a value."], "on_the_method": {"known_error": "None applies, since it gives no value."}}, "run_times": {"this_property": ["The learned potential PET-OMat, first guess at the structure, which DFT may not use (20 atoms): 9 s on 4 vCPUs (AMD EPYC).", "The learned potential PET-OMat, screening and relaxations of candidate slabs, 5 runs (at most 128 atoms): from 1.9 min (1 face) to 7.2 min (8 faces) on 16 vCPUs, summing to 21 min.", "r²SCAN single point, 22 runs: from 19 s (20 atoms, 78 k-points) to 12 min (100 atoms, 40 k-points, cell with vacuum) on 16 vCPUs (AMD EPYC), summing to 62 min.", "r²SCAN single point, 6 runs: from 13 s (20 atoms, 54 k-points) to 54 s (60 atoms, 4 k-points, cell with vacuum) on 4 vCPUs (AMD EPYC), summing to 2.8 min.", "r²SCAN relaxation in a fixed cell, 5 runs (cell with vacuum): from 28 s (60 atoms, 4 k-points, 5 steps) to 2.1 min (120 atoms, 2 k-points, 9 steps) on 16 vCPUs (AMD EPYC), summing to 5.4 min.", "r²SCAN single point with band energies, 2 runs (100 atoms, 9 k-points, cell with vacuum): 74 s (bands at 10 k-points) and 1.7 min (bands at 16 k-points) on 16 vCPUs (AMD EPYC).", "r²SCAN single point with band energies (20 atoms, 3×3×3 k-mesh, bands at 1 k-point): 10 s on 4 vCPUs (AMD EPYC).", "HSE06 single point with band energies (20 atoms, 3×3×3 k-mesh, bands at 1 k-point): 39 s on 16 vCPUs (AMD EPYC).", "HSE06 single point, 2 runs (60 atoms, 4 k-points, cell with vacuum): 14 to 43 min each on 16 vCPUs (AMD EPYC).", "Together these used 40 vCPU-hours.", "These runs were for 9 cuts of its faces together."]}}